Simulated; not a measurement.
{"formula": "ScRu2Sn", "space_group": "P4/mmm", "property": "electric field gradients and quadrupole couplings", "method": {"name": "r²SCAN", "program": "dft", "known_error": "In our tests on 74 crystals, 83 quadrupole couplings of various elements lay typically 10% from the measured ones, and within 25% four times in five, though small ones can be far off."}, "notes": ["The gradients are for atoms at rest. Vzz is the tensor's principal value of largest size. A coupling is the size of eQVzz/h, for the isotope's tabulated quadrupole moment Q (Stone, IAEA, INDC(NDS)-0833, 2021).", "Spin–orbit coupling is left out, which can move the gradients at and beside Sn. In our tests it moved some heavy elements' by next to nothing, and Bi's in Bi₂Se₃ by over half."], "caution": "Some of these results are doubtful; see the notes after them.", "values": {"sites": {"Sc": {"Vzz_1e21_V_per_m2": -0.28, "asymmetry": 0.0, "Vzz_axis": "along c", "isotope": "45Sc", "quadrupole_coupling_size_MHz": 1.49, "highest_NQR_line_MHz": 0.32}, "Ru": {"Vzz_1e21_V_per_m2": -3.27, "asymmetry": 0.76, "isotope": "101Ru", "quadrupole_coupling_size_MHz": 36.4, "highest_NQR_line_MHz": 10.0}, "Sn": {"Vzz_1e21_V_per_m2": 9.86, "asymmetry": 0.0}}}, "structure": {"cell": {"a": 4.465, "c": 3.245}, "sites": [["Sc", "1a", 0, 0, 0], ["Ru", "2e", 0, 0.5, 0.5], ["Sn", "1c", 0.5, 0.5, 0]], "relaxed_in": "r²SCAN", "starting_structure": "a calculated one from the Open Quantum Materials Database"}, "ground_state": {"method": "r²SCAN", "program": "dft", "energy_above_hull_meV_per_atom": 0, "magnetic_order": "none"}, "notes_on_the_results": {"notes": ["At Sc, a coarser mesh of k-points changes the gradient by 7%.", "At Ru and Sn, a coarser mesh of k-points may change the gradient by up to a quarter, or by 0.04 × 10²¹ V/m² where it is small."]}, "run_times": {"this_property": ["r²SCAN single point with electric field gradients (4 atoms, 15,876 k-points): 15 s on 16 vCPUs (AMD EPYC).", "r²SCAN single point with electric field gradients (4 atoms, 5,746 k-points): 24 s on 4 vCPUs (AMD EPYC).", "Together these used 5.6 vCPU-minutes."]}}